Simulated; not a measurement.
{"formula": "Ta2Fe3Si", "space_group": "P6_3/mmc", "property": "relaxed structure and formation energy", "method": {"name": "r²SCAN", "program": "dft", "known_error": "On magnetic metals in our tests, it missed measured formation enthalpies by 0.08 eV per atom and volumes by 2% on average. Its competing phases and elements may have used any of our builds. Put on one zero, their energies agreed within 0.13 meV per atom in nine of ten, but about one magnetic run in fifty ended in another state."}, "notes": ["A learned potential took the relaxation's first steps, and DFT finished it. No distortion of lower symmetry was looked for, except any that an order of spins or orbitals brings, so the crystal may be unstable against one.", "The values with spin–orbit coupling rest on a further run, with no atom moved and the spins started along c. All the others leave it out.", "The hull is built from a list of measured and predicted phases of these elements, in the same method. Most of those were relaxed by a learned potential and then loosely by DFT, which in a few left the potential's cell as it was.", "In our tests the cohesive energies of 22 transition metals missed by 0.4 eV per atom on average, and a compound carries its elements' errors in proportion.", "The states at the Fermi level are averaged over about 0.1 eV.", "The formation energy is relative to bcc Ta, ferromagnetic bcc Fe and diamond Si.", "Our list of phases has no other structure of this formula, so none was compared.", "r²SCAN puts the magnetic metals Cr, Fe and Co too low in energy beside many of their compounds, so one that has been made can seem unstable, most of all where that element is among its competing phases. In our tests, the formation energies of CoSb, Co₂P, Zr₂Co, HfCo₂, FeGe, FeSi and Cr₃Si lay about 0.1 to 0.2 eV per atom above measured ones, but those of Pt's alloys with Cr or Fe (CrPt₃, FePt, FePt₃ and Fe₃Pt) lay about as far below.", "r²SCAN can give a metal moments that are too large, or that the real one lacks, and can choose the wrong order."], "structure": {"cell": {"a": 4.802, "c": 7.917}, "sites": [["Ta", "4f", "1/3", "2/3", 0.0625], ["Fe", "6h", 0.8298, 0.6596, 0.25], ["Si", "2a", 0, 0, 0]], "relaxed_in": "r²SCAN", "before_relaxation": {"source": "a calculated one from the Open Quantum Materials Database", "space_group": "P6_3/mmc", "cell": {"a": 4.814, "c": 7.806}, "sites": [["Ta", "4f", "1/3", "2/3", 0.0629], ["Fe", "6h", 0.8293, 0.6586, 0.25], ["Si", "2a", 0, 0, 0]]}}, "values": {"formation_energy_eV_per_atom": -0.372, "energy_above_hull_meV_per_atom": 0, "cohesive_energy_eV_per_atom": 6.14, "band_gap_eV": 0.0, "states_at_fermi_level_per_eV_per_atom": 0.98, "unenhanced_sommerfeld_coefficient_mJ_per_K2_per_mol_of_atoms": 2.31, "density_g_per_cm3": 11.71, "volume_Å3_per_atom": 13.17, "magnetic_order": "antiferromagnetic", "kind_of_order_is_decided_in_this_method": true, "net_moment_μB_per_formula_unit": 0.0, "formation_energy_with_spin_orbit_eV_per_atom": -0.377, "band_gap_with_spin_orbit_eV": 0.0, "states_at_fermi_level_with_spin_orbit_per_eV_per_atom": 0.95, "dimensions_of_bonding": 3, "is_polar": false, "nearest_neighbours_Å": {"Fe–Fe": 2.35, "Fe–Si": 2.43, "Ta–Si": 2.82}, "neighbours": {"Ta": "3 Si at 2.82 Å, 9 Fe at 2.82 Å and 4 Ta (3 at 2.94 and 1 at 2.97 Å)", "Fe": "4 Fe (2 at 2.35 and 2 at 2.45 Å), 2 Si at 2.43 Å and 6 Ta at 2.82 Å [icosahedron]", "Si": "6 Fe at 2.43 Å and 6 Ta at 2.82 Å [icosahedron]"}, "shortest_distances_of_other_pairs_Å": {"Si–Si": 3.96}, "lowest_mixture_of_other_formulas": [{"formula": "Ta5Si3", "space_group": "I4/mcm", "share_of_atoms": 0.444, "formation_energy_eV_per_atom": -0.669, "structure_is_from": "the Materials Project"}, {"formula": "TaFe5", "space_group": "F-43m", "share_of_atoms": 0.333, "formation_energy_eV_per_atom": -0.043, "structure_is_from": "Alexandria"}, {"formula": "Fe", "share_of_atoms": 0.222}], "energy_above_that_mixture_meV_per_atom": -61}, "notes_on_the_results": {"notes": ["The relaxed crystal is itself among the listed phases, one built by analogy with a form of Ta₂Co₃Si."]}, "run_times": {"relaxation_and_ground_state": ["The learned potential PET-OMat, first guess at the structure, which DFT may not use (12 atoms): 13 s on 4 vCPUs (AMD EPYC).", "r²SCAN single point, 7 runs (12 atoms): from 8 s (75 k-points, spin-polarised) to 22 s (320 k-points, spin-polarised, light settings) on 4 vCPUs (AMD EPYC), summing to 1.8 min.", "r²SCAN single point, 16 runs (spin-polarised): from 10 s to 26 s (both of those: 12 atoms, 320 k-points, light settings) on 16 vCPUs (AMD EPYC), summing to 4.5 min.", "r²SCAN relaxation, 3 runs (12 atoms, 320 k-points, spin-polarised): from 14 s to 32 s (both of those: 6 steps) on 16 vCPUs (AMD EPYC), summing to 61 s.", "r²SCAN single point with band energies (12 atoms, 700 k-points, bands at 138 k-points, spin-polarised): 35 s on 16 vCPUs (AMD EPYC).", "r²SCAN single point with density of states (12 atoms, 144 k-points, 1,152-point k-mesh for the density of states, spin-polarised): 17 s on 16 vCPUs (AMD EPYC).", "r²SCAN+SOC single point with density of states (12 atoms, 144 k-points, 1,152-point k-mesh for the density of states): 49 s on 16 vCPUs (AMD EPYC).", "Together these used 2.1 vCPU-hours."]}}